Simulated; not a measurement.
{"series": "Grain boundaries in Rh (fcc): the misorientation of the (111) twin, on other planes through [1-10]", "what_changes": "the plane's inclination to (111)", "about": "These values are gathered from the members' own records, and the series may have further members that aren't given here. A pair of members is compared in the methods that have both. The methods disagree on it if two put it in opposite orders, each by more than any stated margin, and it's otherwise too close to tell if one is within that margin. Signs are counted likewise. A percentage is null where the mean size is within the margin. Agreement between methods doesn't show that they're right.", "quantities": [{"quantity": "the boundary's energy, in J/m²", "methods_and_checks": ["DFT at 0 K in the DFT code, on the lowest form that a search with potentials found, but for any that was set aside. r²SCAN relaxed it, and PBEsol and RPBE are single points, scaled to their own bulk volumes. The parted faces keep the boundary's repeat, with no larger reconstruction, and may keep part of the boundary. This sort missed its lab check, of clean boundaries in metals. The median of three of our higher-energy boundaries stood for a polycrystal. The energies were measured hot, and ours are at 0 K. Works of separation are unchecked."], "members": [{"member": "0.0°, Σ3 (111)[1-10] symmetric tilt boundary", "r²SCAN": 0.132, "PBEsol": 0.122, "RPBE": 0.107}, {"member": "19.5°, Σ3 (552)/(112)[1-10] asymmetric tilt boundary", "r²SCAN": 0.624, "PBEsol": 0.67, "RPBE": 0.549}, {"member": "22.0°, Σ3 (331)/(5 5 11)[1-10] asymmetric tilt boundary", "r²SCAN": 0.674, "PBEsol": 0.728, "RPBE": 0.596}, {"member": "25.2°, Σ3 (441)/(225)[1-10] asymmetric tilt boundary", "r²SCAN": 0.733, "PBEsol": 0.793, "RPBE": 0.649}, {"member": "29.5°, Σ3 (771)/(113)[1-10] asymmetric tilt boundary", "r²SCAN": 0.816, "PBEsol": 0.884, "RPBE": 0.724}, {"member": "38.9°, Σ3 (11 11 -1)/(115)[1-10] asymmetric tilt boundary", "r²SCAN": 0.948, "PBEsol": 1.028, "RPBE": 0.842}, {"member": "43.3°, Σ3 (55-1)/(117)[1-10] asymmetric tilt boundary", "r²SCAN": 1.04, "PBEsol": 1.128, "RPBE": 0.925}, {"member": "48.5°, Σ3 (33-1)/(1 1 13)[1-10] asymmetric tilt boundary", "r²SCAN": 1.105, "PBEsol": 1.207, "RPBE": 0.987}, {"member": "54.7°, Σ3 (22-1)/(001)[1-10] asymmetric tilt boundary", "r²SCAN": 1.166, "PBEsol": 1.275, "RPBE": 1.043}, {"member": "62.1°, Σ3 (77-5)/(-1 -1 11)[1-10] asymmetric tilt boundary", "r²SCAN": 1.245, "PBEsol": 1.362, "RPBE": 1.112}, {"member": "70.5°, Σ3 (11-1)/(-1-15)[1-10] asymmetric tilt boundary", "r²SCAN": 1.271, "PBEsol": 1.4, "RPBE": 1.141}, {"member": "76.7°, Σ3 (44-5)/(-2-27)[1-10] asymmetric tilt boundary", "r²SCAN": 1.262, "PBEsol": 1.384, "RPBE": 1.13}, {"member": "80.0°, Σ3 (55-7)/(-1-13)[1-10] asymmetric tilt boundary", "r²SCAN": 1.236, "PBEsol": 1.369, "RPBE": 1.116}, {"member": "83.3°, Σ3 (7 7 -11)/(-5 -5 13)[1-10] asymmetric tilt boundary", "r²SCAN": 1.159, "PBEsol": 1.278, "RPBE": 1.041}, {"member": "90.0°, Σ3 (112)[1-10] symmetric tilt boundary", "r²SCAN": 0.969, "PBEsol": 1.089, "RPBE": 0.883}], "agreement": {"margin": 0.02, "all methods": {"on_each_member's_sign": {"agree": 15, "disagree": 0}, "on_each_pair's_order": {"agree": 100, "disagree": 0, "too_close_to_tell": 5}}, "PBEsol against r²SCAN": {"on_each_member's_sign": {"agree": 15, "disagree": 0}, "on_each_pair's_order": {"agree": 100, "disagree": 0, "too_close_to_tell": 5}, "mean_difference": 0.0891, "mean_absolute_difference_as_percent_of_the_mean_size": 9.4, "mean_absolute_difference_in_changes_between_members_as_percent_of_their_mean_size": 12.7}, "RPBE against r²SCAN": {"on_each_member's_sign": {"agree": 15, "disagree": 0}, "on_each_pair's_order": {"agree": 100, "disagree": 0, "too_close_to_tell": 5}, "mean_difference": -0.102, "mean_absolute_difference_as_percent_of_the_mean_size": 10.7, "mean_absolute_difference_in_changes_between_members_as_percent_of_their_mean_size": 9.2}}}, {"quantity": "the work of separation, in J/m²", "methods_and_checks": ["DFT at 0 K in the DFT code, on the lowest form that a search with potentials found, but for any that was set aside. r²SCAN relaxed it, and PBEsol and RPBE are single points, scaled to their own bulk volumes. The parted faces keep the boundary's repeat, with no larger reconstruction, and may keep part of the boundary. This sort missed its lab check, of clean boundaries in metals. The median of three of our higher-energy boundaries stood for a polycrystal. The energies were measured hot, and ours are at 0 K. Works of separation are unchecked."], "members": [{"member": "0.0°, Σ3 (111)[1-10] symmetric tilt boundary", "r²SCAN": 4.39, "PBEsol": 4.78, "RPBE": 3.56}, {"member": "19.5°, Σ3 (552)/(112)[1-10] asymmetric tilt boundary", "r²SCAN": 4.57, "PBEsol": 4.98, "RPBE": 3.67}, {"member": "22.0°, Σ3 (331)/(5 5 11)[1-10] asymmetric tilt boundary", "r²SCAN": 4.56, "PBEsol": 4.96, "RPBE": 3.65}, {"member": "25.2°, Σ3 (441)/(225)[1-10] asymmetric tilt boundary", "r²SCAN": 4.54, "PBEsol": 4.96, "RPBE": 3.64}, {"member": "29.5°, Σ3 (771)/(113)[1-10] asymmetric tilt boundary", "r²SCAN": 4.51, "PBEsol": 4.92, "RPBE": 3.61}, {"member": "38.9°, Σ3 (11 11 -1)/(115)[1-10] asymmetric tilt boundary", "r²SCAN": 4.64, "PBEsol": 5.08, "RPBE": 3.75}, {"member": "43.3°, Σ3 (55-1)/(117)[1-10] asymmetric tilt boundary", "r²SCAN": 4.31, "PBEsol": 4.68, "RPBE": 3.42}, {"member": "48.5°, Σ3 (33-1)/(1 1 13)[1-10] asymmetric tilt boundary", "r²SCAN": 4.47, "PBEsol": 4.87, "RPBE": 3.59}, {"member": "54.7°, Σ3 (22-1)/(001)[1-10] asymmetric tilt boundary", "r²SCAN": 3.99, "PBEsol": 4.3, "RPBE": 3.14}, {"member": "62.1°, Σ3 (77-5)/(-1 -1 11)[1-10] asymmetric tilt boundary", "r²SCAN": 3.9, "PBEsol": 4.2, "RPBE": 3.05}, {"member": "70.5°, Σ3 (11-1)/(-1-15)[1-10] asymmetric tilt boundary", "r²SCAN": 3.72, "PBEsol": 4.0, "RPBE": 2.9}, {"member": "76.7°, Σ3 (44-5)/(-2-27)[1-10] asymmetric tilt boundary", "r²SCAN": 3.9, "PBEsol": 4.21, "RPBE": 3.06}, {"member": "80.0°, Σ3 (55-7)/(-1-13)[1-10] asymmetric tilt boundary", "r²SCAN": 3.95, "PBEsol": 4.24, "RPBE": 3.08}, {"member": "83.3°, Σ3 (7 7 -11)/(-5 -5 13)[1-10] asymmetric tilt boundary", "r²SCAN": 4.08, "PBEsol": 4.41, "RPBE": 3.22}, {"member": "90.0°, Σ3 (112)[1-10] symmetric tilt boundary", "r²SCAN": 4.25, "PBEsol": 4.57, "RPBE": 3.35}], "agreement": {"margin": 0.04, "all methods": {"on_each_member's_sign": {"agree": 15, "disagree": 0}, "on_each_pair's_order": {"agree": 94, "disagree": 0, "too_close_to_tell": 11}}, "PBEsol against r²SCAN": {"on_each_member's_sign": {"agree": 15, "disagree": 0}, "on_each_pair's_order": {"agree": 95, "disagree": 0, "too_close_to_tell": 10}, "mean_difference": 0.359, "mean_absolute_difference_as_percent_of_the_mean_size": 8.4, "mean_absolute_difference_in_changes_between_members_as_percent_of_their_mean_size": 18.0}, "RPBE against r²SCAN": {"on_each_member's_sign": {"agree": 15, "disagree": 0}, "on_each_pair's_order": {"agree": 94, "disagree": 0, "too_close_to_tell": 11}, "mean_difference": -0.873, "mean_absolute_difference_as_percent_of_the_mean_size": 20.5, "mean_absolute_difference_in_changes_between_members_as_percent_of_their_mean_size": 9.6}}}, {"quantity": "the excess volume, in Å³/Å²", "methods_and_checks": ["DFT at 0 K in the DFT code, on the lowest form that a search with potentials found, but for any that was set aside. r²SCAN relaxed it, and PBEsol and RPBE are single points, scaled to their own bulk volumes. The parted faces keep the boundary's repeat, with no larger reconstruction, and may keep part of the boundary. This sort missed its lab check, of clean boundaries in metals. The median of three of our higher-energy boundaries stood for a polycrystal. The energies were measured hot, and ours are at 0 K. Works of separation are unchecked."], "members": [{"member": "0.0°, Σ3 (111)[1-10] symmetric tilt boundary", "r²SCAN": 0.0}, {"member": "19.5°, Σ3 (552)/(112)[1-10] asymmetric tilt boundary", "r²SCAN": 0.15}, {"member": "22.0°, Σ3 (331)/(5 5 11)[1-10] asymmetric tilt boundary", "r²SCAN": 0.16}, {"member": "25.2°, Σ3 (441)/(225)[1-10] asymmetric tilt boundary", "r²SCAN": 0.16}, {"member": "29.5°, Σ3 (771)/(113)[1-10] asymmetric tilt boundary", "r²SCAN": 0.18}, {"member": "38.9°, Σ3 (11 11 -1)/(115)[1-10] asymmetric tilt boundary", "r²SCAN": 0.18}, {"member": "43.3°, Σ3 (55-1)/(117)[1-10] asymmetric tilt boundary", "r²SCAN": 0.2}, {"member": "48.5°, Σ3 (33-1)/(1 1 13)[1-10] asymmetric tilt boundary", "r²SCAN": 0.2}, {"member": "54.7°, Σ3 (22-1)/(001)[1-10] asymmetric tilt boundary", "r²SCAN": 0.22}, {"member": "62.1°, Σ3 (77-5)/(-1 -1 11)[1-10] asymmetric tilt boundary", "r²SCAN": 0.21}, {"member": "70.5°, Σ3 (11-1)/(-1-15)[1-10] asymmetric tilt boundary", "r²SCAN": 0.23}, {"member": "76.7°, Σ3 (44-5)/(-2-27)[1-10] asymmetric tilt boundary", "r²SCAN": 0.32}, {"member": "80.0°, Σ3 (55-7)/(-1-13)[1-10] asymmetric tilt boundary", "r²SCAN": 0.22}, {"member": "83.3°, Σ3 (7 7 -11)/(-5 -5 13)[1-10] asymmetric tilt boundary", "r²SCAN": 0.26}, {"member": "90.0°, Σ3 (112)[1-10] symmetric tilt boundary", "r²SCAN": 0.21}]}]}